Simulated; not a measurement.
{"formula": "PdIn", "space_group": "Pm-3m", "property": "dilute substitutional solute", "of": {"solute": "Al"}, "method": {"name": "r²SCAN supercell, relaxed in a fixed cell and corrected for its strain", "program": "dft", "known_error": "In pure non-magnetic metals, plain r²SCAN missed 22 measured heats of solution by 0.13 eV on average and up to 0.5, 32 changes of volume by 0.6 Å³ and up to 3.8, with transition metals' the worst, and 18 bindings with a vacancy by 0.07 eV and up to 0.2, and all three heats at saturation were 0.3 to 0.7 eV too high; no compound was checked."}, "notes": ["One atom of Al took the place of one of In or Pd in a supercell of 54 atoms that repeats every 9.8 Å, and the atoms were relaxed in the fixed cell. Each of two unlike sites was calculated.", "The remaining notes are on the crystal's structure and ground state.", "A real form can lie above another if it is made at high pressure or temperature. DFT can also misrank two forms, as r²SCAN puts rutile above anatase, and hcp Co above bcc."], "caution": "The crystal's structure or ground state is in some doubt; see the notes after the results.", "values": {"replaces": "In", "heat_of_solution_from_its_element_eV": -0.97, "chemical_potential_of_the_replaced_atom_for_that_heat_from_its_element_eV": -0.49, "heat_of_solution_at_saturation_eV": 0.22, "change_of_volume_Å3_per_solute_atom": -5.2, "strongest_binding_with_a_neighbouring_vacancy_that_is_not_rare_at_that_chemical_potential_eV": -0.16, "that_vacancy_is_of": "Pd"}, "structure": {"cell": {"a": 3.267}, "sites": [["Pd", "1a", 0, 0, 0], ["In", "1b", 0.5, 0.5, 0.5]], "relaxed_in": "r²SCAN", "starting_structure": "a calculated one from the Materials Project"}, "ground_state": {"method": "r²SCAN", "program": "dft", "energy_above_hull_meV_per_atom": 6, "magnetic_order": "none"}, "notes_on_the_results": {"notes": ["Its heat of solution on In is −0.97 eV, counted from fcc Al (space group Fm-3m), so dissolving it gives off heat. That is for the growth of the host that favours the solute most, with a chemical potential, counted from the element at 0 K, of −0.49 eV for In, in equilibrium with solid Pd₁₃In₉ (structure by analogy) and solid Pd₂In₃ from the Materials Project. The heat would be 1.04 eV on Pd, in the growth that favours each. At saturation the heat on In is 0.22 eV, with chemical potentials, counted from the elements at 0 K, of −1.19 eV for Al and −0.49 eV for In, in equilibrium with solid Pd₁₃In₉ (structure by analogy), solid Pd₂In₃ from the Materials Project and solid PdAl from the Materials Project. That heat depends on how stable solid Pd₁₃In₉ really is, for which only a predicted structure was used. The higher the heat at saturation, the less dissolves.", "With the Al on In, relaxing moves the nearest atoms: 8 Pd by 0.17 Å inwards; 6 In by 0.04 Å outwards. The Al stays on the site, and as nearest neighbours has 8 Pd at 2.65 Å and 6 In at 3.31 Å. By the cell's stress and the host's bulk modulus, each atom of Al would shrink the crystal by 5.2 Å³, or 30% of a mean atom's volume. This state has no moments, and no run started with one on the solute.", "On Pd the Al would change the volume by +6.7 Å³, and has 6 Pd at 2.76 to 3.62 Å and 8 In at 2.82 to 3.09 Å.", "Its binding energy with a vacancy of Pd at 2.83 Å is −0.16 eV, so they repel. There the Al, which is on In, hardly moves towards the empty site or away. With other neighbours it is −0.07 eV for In at 3.27 Å. Each is counted from the solute and the vacancy in cells of their own, with every cell corrected for its strain. A lone vacancy takes 0.14 eV on Pd and 0.89 eV on In, in the growth for which the heat of solution is given. A kind that takes over 0.3 eV more than the cheapest is rare, and its binding doesn't count.", "No site between the atoms was calculated. Each cell was relaxed again after the Al, or a lone vacancy's neighbour, had been pushed 0.3 Å off its place, so that no symmetry could hold it. That lowered the cell's energy by 0.03 eV for the lone Al on Pd, and the results above are for that form. A lower form may still have been missed. Zero-point motion and the entropy of vibrations are left out.", "The remaining notes are on the crystal's structure and ground state.", "Another structure of this formula, one built by analogy with a form of PdAl, in space group P2_13, lies 6 meV per atom below the crystal."]}, "run_times": {"this_property": ["Choice of a supercell: 4 s on 16 vCPUs (AMD EPYC).", "r²SCAN single point (2 atoms, 6,912 k-points): 6 s on 4 vCPUs (AMD EPYC).", "r²SCAN single point, 2 runs (2 atoms, 6,912 k-points): 7 to 9 s each on 4 vCPUs (AMD EPYC).", "r²SCAN single point, 14 runs: from 13 s (54 atoms, 3×3×3 k-mesh, spin-polarised) to 7.3 min (54 atoms, 256 k-points) on 16 vCPUs, summing to 19 min.", "r²SCAN relaxation in a fixed cell, 19 runs (3×3×3 k-mesh): from 12 s (54 atoms, 4 steps) to 2.1 min (53 atoms, 5 steps) on 16 vCPUs (AMD EPYC), summing to 15 min.", "Together these used 9.2 vCPU-hours.", "Its runs, timed or not, include those on the perfect crystal, but not any shared ones behind its elements' energies and its competing phases."]}}